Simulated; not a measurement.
{"formula": "PrFe(CN)6·4H2O", "space_group": "Cmcm", "property": "relaxed structure and formation energy", "method": {"name": "r²SCAN+rVV10", "program": "our DFT code", "known_error": "On molecular and organic crystals with hydrogen in our tests, none with a Hubbard U, it put 14 formation energies 0.1 eV per atom below their measured enthalpies, and made volumes 5% too small, on average. Its competing phases and elements may have used any of our builds. Put on one zero, their energies agreed within 0.13 meV per atom in nine of ten, but about one magnetic run in fifty ended in another state."}, "notes": ["The hull is built from a list of measured and predicted phases of these elements, in the same method. Most of those were relaxed by a learned potential and then loosely by DFT, which in a few left the potential's cell as it was.", "The formation energy leaves out zero-point energy, which matters with so much hydrogen.", "A label such as C1 counts that element's sites, in the structure's order.", "Our list of phases has no other structure of this formula, so none was compared.", "Pr is calculated as trivalent, with its 4f electrons held in the core, so their moment and levels are left out. Its PAW file is pslibrary's, regenerated with an added f projector that was set by agreement with VASP.", "Holding 4f in the core leaves false steps in formation energy from one lanthanide to the next. In our tests against measurement, and relative to La₂O₃, the sesquioxides in plain r²SCAN are bound too weakly by 0.4 eV for each Pr, 0.25 for Nd and 0.1 for Sm, and too strongly by up to 0.1 for Tb to Er and 0.2 for Tm. Gd's and Lu's, with 4f in the valence, are 0.15 and 0.2 too weak on that scale. The steps are smaller in alloys. The energy above the hull mostly cancels these steps. A frozen 4f shell overstates the lanthanides' contraction. In our r²SCAN tests against measured cells, insulators' volumes were typically 2% too large with Pr or Nd and 1 to 2% too small with Dy to Tm, against 0.5% too large with Y, La or Lu. Pr's filled 4f level can really lie above the anions' bands, and narrow the gap greatly. Pr₂O₃'s measured optical gap is 3.9 eV (quoted by Boust et al., arXiv:2110.00400), while in our test HSE06 gave 5.3 with Pr's 4f shell frozen.", "Without a U, the gap in r²SCAN+rVV10 of a compound with moments on an open d shell can be several times too narrow.", "r²SCAN+rVV10 can choose the wrong magnetic order, or give one to a crystal that really has none."], "caution": "Some of these results are doubtful; see the notes after them.", "structure": {"cell": {"a": 7.508, "b": 12.775, "c": 13.543}, "sites": [["Pr", "4c", 0, 0.3199, 0.25], ["Fe", "4a", 0, 0, 0], ["C", "8f", 0, 0.1381, 0.051], ["C", "16h", 0.1831, 0.0437, 0.5877], ["O", "8f", 0, 0.3488, 0.6032], ["O", "8g", 0.2403, 0.7035, 0.25], ["N", "8f", 0, 0.2229, 0.0826], ["N", "16h", 0.2019, 0.4287, 0.1388], ["H", "8f", 0, 0.3159, 0.5384], ["H", "8f", 0, 0.4236, 0.5923], ["H", "16h", 0.1683, 0.3139, 0.692]], "relaxed_in": "r²SCAN+rVV10", "before_relaxation": {"source": "a measured one from the Crystallography Open Database", "space_group": "Cmcm", "cell": {"a": 7.492, "b": 12.929, "c": 13.79}, "sites": [["Pr", "4c", 0, 0.3228, 0.25], ["Fe", "4a", 0, 0, 0], ["C", "8f", 0, 0.1363, 0.0566], ["C", "16h", 0.184, 0.0452, 0.5881], ["O", "8f", 0, 0.3458, 0.6017], ["O", "8g", 0.2372, 0.7115, 0.25], ["N", "8f", 0, 0.2178, 0.0916], ["N", "16h", 0.2034, 0.4269, 0.1391], ["H", "8f", 0, 0.317, 0.548], ["H", "8f", 0, 0.4093, 0.593], ["H", "16h", 0.179, 0.299, 0.7008]]}}, "values": {"formation_energy_eV_per_atom": -0.542, "energy_above_hull_meV_per_atom": 259, "band_gap_eV": 0.81, "gap_is_direct": false, "least_direct_gap_eV": 0.88, "density_g_per_cm3": 2.17, "volume_Å3_per_atom": 12.49, "magnetic_order_without_4f_moments": "antiferromagnetic", "kind_of_order_is_decided_in_this_method": false, "net_moment_without_4f_moments_μB_per_formula_unit": 0.0, "dimensions_of_bonding": 3, "is_polar": false, "nearest_neighbours_Å": {"O–H": 0.97, "C–N": 1.16, "Fe–C": 1.9, "Pr–O": 2.45}, "neighbours": {"Pr": "2 O at 2.45 Å and 6 N (4 at 2.55 and 2 at 2.58 Å) [PrO₂N₆ square antiprism]", "Fe": "6 C at 1.90 Å [FeC₆ octahedron]", "C1 and C2": "1 N at 1.16 Å and 1 Fe at 1.90 Å (N–C–Fe 178 to 180°)", "O1": "2 H at 0.97 Å (107° apart)", "O2": "2 H at 0.98 Å (107° apart) and 1 Pr at 2.45 Å", "N1 and N2": "1 C at 1.16 Å and 1 Pr at 2.55 to 2.58 Å", "H1": "1 O at 0.97 Å, facing 1 N at 2.02 Å (O–H···N 170°)", "H2": "1 O at 0.97 Å, facing 2 N at 2.50 Å (O–H···N 135°)", "H3": "1 O at 0.98 Å, facing 1 O at 1.80 Å (O–H···O 168°)"}, "lowest_mixture_of_other_formulas": [{"formula": "C3H6N6", "space_group": "P2_1/c", "share_of_atoms": 0.481, "formation_energy_eV_per_atom": -0.23}, {"formula": "NH4CH2O2N", "space_group": "Ibam", "share_of_atoms": 0.211, "formation_energy_eV_per_atom": -0.731, "structure_is_from": "the Materials Project"}, {"formula": "PrFeO3", "space_group": "Pnma", "share_of_atoms": 0.192, "formation_energy_eV_per_atom": -2.787, "structure_is_from": "the Materials Project"}, {"formula": "C", "share_of_atoms": 0.115}], "energy_above_that_mixture_meV_per_atom": 259}, "measured": ["Measured at 173 K: a = 7.492 Å, b = 12.929 Å and c = 13.790 Å (Langer et al., Acta Crystallographica C, 2004; COD 2014539). The relaxed volume is 2.8% smaller. In the measured cell, the relaxed fractional coordinates put every atom but H within 0.15 Å of its measured place, and every H within 0.25 Å. A measured place of H is often rough, above all where it was found with X-rays, which hardly see H and put it too near the atom that it is bonded to.", "Measured: volume 12.84 Å³/atom (173 K, diffraction)."], "notes_on_the_results": {"notes": ["DFT reaches this structure both by itself and after a learned potential has taken the relaxation's first steps. No distortion of lower symmetry was looked for, except any that an order of spins or orbitals brings, so the crystal may be unstable against one.", "The formation energy is relative to double hcp Pr, ferromagnetic bcc Fe, graphite, O₂ molecules, N₂ molecules and H₂ molecules.", "The relaxed crystal is itself among the listed phases, and the Materials Project or the COD lists a sample in its space group.", "The magnetic order is undecided, since the lowest states are too close to rank with confidence.", "The gap depends on the order: in r²SCAN+rVV10 and on the same k-points, another state, with a net moment of 1.0 μB per formula unit, has a gap that is 0.10 eV narrower.", "The band gap is indirect, from the zone-boundary point k = (0, 1, 0) to Γ. The least direct gap lies at the zone-boundary point k = (0, 1, 0). Here k is in the reciprocal axes of the conventional cell."]}, "run_times": {"relaxation_and_ground_state": ["The learned potential PET-OMat, first guess at the structure, which DFT may not use (52 atoms): 19 s on 4 vCPUs (AMD EPYC).", "Our DFT code, r²SCAN+rVV10 single point, 17 runs: from 7 s (52 atoms, 24 k-points, light settings) to 73 s (52 atoms, 64 k-points, spin-polarised) on 16 vCPUs, summing to 8.4 min.", "Our DFT code, r²SCAN+rVV10 relaxation, 4 runs (52 atoms, spin-polarised): from 24 s (75 k-points, 2 steps) to 99 s (32 k-points, 8 steps) on 16 vCPUs, summing to 3.5 min.", "Our DFT code, r²SCAN+rVV10 single point with band energies, 2 runs (52 atoms, 75 k-points, spin-polarised): 41 s (bands at 10 k-points) and 81 s (bands at 75 k-points) on 16 vCPUs (AMD EPYC).", "Together these used 3.7 vCPU-hours."]}}